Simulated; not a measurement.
{"material": "amorphous Y₀.₉Al₀.₁O₁.₅ on Ge", "family": "amorphous insulators on silicon, germanium and other cubic channels", "design": {"channel": "Ge", "host": "Y", "guest": "Al", "share": 0.1, "nitrogen": 0}, "what": "one periodic stack of amorphous Y₀.₉Al₀.₁O₁.₅ and Ge(001), with two interfaces", "formula": "Al5Y45Ge88O91", "method": "A stack is periodic, with two abrupt interfaces on Ge(001), and has no native oxide, interlayer, hydrogen or fixed charge. The insulator has just enough extra anions to take the electrons of the faces' cut bonds. The insulator was melted and quenched between the faces by the learned potential PET-MAD, with every mass set to 25 u, under restraints that keep the channel whole, its back bonds free of anions, the anions apart and the film unpolarised. Then r²SCAN relaxed it for up to about eight steps at one k-point, with the channel's inner planes held, and lined up the two sides by the potentials at their atoms. The insulator's edges are medians over 6 cells of the glass alone, which PET-MAD quenched and r²SCAN relaxed. They are from PBE0 with 1/ε∞ of exact exchange, in one snapshot of PET-MAD's zero-point and 300 K vibrations. The channel's edges are HSE06's at r²SCAN's lattice, with the valence edge raised as spin–orbit coupling raises r²SCAN's. The code is our DFT code, but for the channel's lattice and spin–orbit shift and the glass's ε∞, which are VASP's.", "check_against_measurements": {"summary": "This method failed its check, against internal photoemission from one group on 12 channels and photoemission from seven groups on silicon. Between channels, a change in the insulator's conduction edge over the channel's valence edge was 0.68 eV off (root mean square), where 0.5 was allowed and predicting no change gives 0.70. A change of insulator was 0.69 eV off for electrons, against 0.64, and 0.87 for holes, against 0.92. Without silica, both were about twice as far off as predicting no change. Against internal photoemission, the conduction edges of insulators other than silica lay 0.5 eV too low on silicon, on average, and 0.5 eV too high on germanium. Barriers for holes were 0.7 eV too high on average, and Al₂O₃'s and HfO₂'s on silicon 0.9 to 2.3 eV too high. Nine of the alloy channels weren't compared, SiGe among them. The channel's gap, which the barrier for electrons subtracts, is unchecked, as are the density, the permittivity and the bonds.", "properties": {}}, "caveats": ["The potential feels no long-range field, and it sets where the ions near the interface end up, and so the interface's dipole. Melting eight pairs again in r²SCAN moved their mean barriers by up to 0.7 eV, and the standard errors leave that out.", "A stack has a gap if r²SCAN gives it over 0.3 eV at its one k-point. The others are averaged in, and the mean is unsound if they are the majority.", "By our own rule, a cell is partly crystallised if its cations' strongest Bragg peak is over half a perfect crystal's. Glassy ones have 0.15 to 0.4 of it, and some lie between.", "The hybrid's gaps of these glasses can miss those of real films by about 2 eV either way. Silica's is 9.9 eV against a measured 8.9 (Afanas'ev and Stesmans, 2000)."], "this_stack": {"electron_barrier_ev": 3.326, "hole_barrier_ev": 1.9, "r2scan_gap_at_one_k_point_ev": 0.107}, "mean_of_all_stacks": {"electron_barrier_ev": 2.796, "hole_barrier_ev": 2.43, "percent_with_a_gap": 90.0}, "partly_crystallised": false, "strongest_bragg_peak_of_the_cations": 0.264, "mean_atom_of_the_channel_faces": {"bonds_to_insulator_anions": 1.812, "bonds_to_insulator_cations": 0.0, "bonds_along_the_face": 0.25, "share_with_under_four_bonds": 0.0}, "largest_force_left_ev_angstrom": 0.053, "quench_ps": 13.8, "structure_from_learned_potential": {"lattice_angstrom": [[11.361, 0.0, 0.0], [0.0, 11.361, 0.0], [0.0, 0.0, 32.655]], "sites_fractional": [["Ge", 0.0018, 0.9736, 0.4309], ["Ge", 0.2699, 0.264, 0.4363], ["Ge", 0.9922, 0.4776, 0.434], ["Ge", 0.3413, 0.7776, 0.4538], ["Ge", 0.472, 0.9567, 0.4369], ["Ge", 0.7775, 0.2706, 0.4323], ["Ge", 0.4927, 0.4663, 0.4381], ["Ge", 0.7801, 0.7644, 0.4267], ["Ge", 0.1301, 0.3679, 0.3904], ["Ge", 0.3788, 0.1161, 0.3948], ["Ge", 0.154, 0.8545, 0.3941], ["Ge", 0.3815, 0.6259, 0.3985], ["Ge", 0.627, 0.367, 0.3903], ["Ge", 0.8872, 0.1235, 0.391], ["Ge", 0.6267, 0.8777, 0.3903], ["Ge", 0.8903, 0.6205, 0.3877], ["Ge", 0.0036, 0.249, 0.3467], ["Ge", 0.2485, 0.0003, 0.349], ["Ge", 0.0103, 0.7562, 0.3476], ["Ge", 0.2524, 0.5056, 0.3507], ["Ge", 0.4986, 0.2438, 0.3489], ["Ge", 0.7519, 0.0053, 0.3482], ["Ge", 0.5011, 0.7462, 0.3494], ["Ge", 0.7498, 0.5004, 0.3483], ["Ge", 0.125, 0.125, 0.3044], ["Ge", 0.375, 0.375, 0.3044], ["Ge", 0.125, 0.625, 0.3044], ["Ge", 0.375, 0.875, 0.3044], ["Ge", 0.625, 0.125, 0.3044], ["Ge", 0.875, 0.375, 0.3044], ["Ge", 0.625, 0.625, 0.3044], ["Ge", 0.875, 0.875, 0.3044], ["Ge", 0.0, 0.0, 0.2609], ["Ge", 0.25, 0.25, 0.2609], ["Ge", 0.0, 0.5, 0.2609], ["Ge", 0.25, 0.75, 0.2609], ["Ge", 0.5, 0.0, 0.2609], ["Ge", 0.75, 0.25, 0.2609], ["Ge", 0.5, 0.5, 0.2609], ["Ge", 0.75, 0.75, 0.2609], ["Ge", 0.125, 0.375, 0.2174], ["Ge", 0.375, 0.125, 0.2174], ["Ge", 0.125, 0.875, 0.2174], ["Ge", 0.375, 0.625, 0.2174], ["Ge", 0.625, 0.375, 0.2174], ["Ge", 0.875, 0.125, 0.2174], ["Ge", 0.625, 0.875, 0.2174], ["Ge", 0.875, 0.625, 0.2174], ["Ge", 0.0, 0.25, 0.174], ["Ge", 0.25, 0.0, 0.174], ["Ge", 0.0, 0.75, 0.174], ["Ge", 0.25, 0.5, 0.174], ["Ge", 0.5, 0.25, 0.174], ["Ge", 0.75, 0.0, 0.174], ["Ge", 0.5, 0.75, 0.174], ["Ge", 0.75, 0.5, 0.174], ["Ge", 0.125, 0.125, 0.1305], ["Ge", 0.375, 0.375, 0.1305], ["Ge", 0.125, 0.625, 0.1305], ["Ge", 0.375, 0.875, 0.1305], ["Ge", 0.625, 0.125, 0.1305], ["Ge", 0.875, 0.375, 0.1305], ["Ge", 0.625, 0.625, 0.1305], ["Ge", 0.875, 0.875, 0.1305], ["Ge", 0.0037, 0.9962, 0.0853], ["Ge", 0.2522, 0.2534, 0.0841], ["Ge", 0.0066, 0.4911, 0.0866], ["Ge", 0.2529, 0.7544, 0.0847], ["Ge", 0.499, 0.9998, 0.0844], ["Ge", 0.7542, 0.2512, 0.0871], ["Ge", 0.4976, 0.4988, 0.0866], ["Ge", 0.752, 0.7556, 0.0879], ["Ge", 0.131, 0.3775, 0.0371], ["Ge", 0.3801, 0.1316, 0.0398], ["Ge", 0.1351, 0.8829, 0.0385], ["Ge", 0.384, 0.6308, 0.0414], ["Ge", 0.6298, 0.3782, 0.0449], ["Ge", 0.8815, 0.1285, 0.044], ["Ge", 0.635, 0.8804, 0.0412], ["Ge", 0.8794, 0.6233, 0.0494], ["Ge", 0.0215, 0.2253, 0.9959], ["Ge", 0.2499, 0.0263, 0.9904], ["Ge", 0.0094, 0.7327, 0.0043], ["Ge", 0.2333, 0.5395, 0.9955], ["Ge", 0.5248, 0.2465, 0.9977], ["Ge", 0.7369, 0.0367, 0.9974], ["Ge", 0.562, 0.7072, 0.0032], ["Ge", 0.7288, 0.5347, 0.0062], ["Y", 0.7678, 0.1493, 0.8925], ["O", 0.6236, 0.7817, 0.7098], ["O", 0.4743, 0.326, 0.9571], ["O", 0.6231, 0.4903, 0.7271], ["Y", 0.7395, 0.9751, 0.599], ["Y", 0.629, 0.305, 0.6031], ["O", 0.6401, 0.0011, 0.6567], ["O", 0.3256, 0.4023, 0.6612], ["Y", 0.5148, 0.1187, 0.6844], ["O", 0.9125, 0.7787, 0.9671], ["Y", 0.9835, 0.1113, 0.679], ["O", 0.4048, 0.7098, 0.5891], ["Y", 0.0527, 0.2522, 0.8868], ["O", 0.3768, 0.7964, 0.7364], ["O", 0.9339, 0.6158, 0.6245], ["O", 0.9651, 0.0706, 0.8846], ["O", 0.4305, 0.6288, 0.6695], ["O", 0.054, 0.457, 0.9165], ["O", 0.853, 0.4055, 0.4507], ["O", 0.5613, 0.91, 0.5758], ["Y", 0.2788, 0.2403, 0.63], ["Y", 0.2581, 0.4533, 0.8155], ["Al", 0.5273, 0.7862, 0.7504], ["Y", 0.157, 0.6054, 0.8991], ["O", 0.6999, 0.4698, 0.6447], ["O", 0.7701, 0.4243, 0.5639], ["O", 0.1298, 0.1222, 0.9749], ["O", 0.5315, 0.9776, 0.4852], ["O", 0.2395, 0.2582, 0.5643], ["O", 0.3159, 0.1473, 0.69], ["O", 0.7912, 0.4884, 0.9601], ["O", 0.0343, 0.9602, 0.8021], ["O", 0.8357, 0.5364, 0.804], ["O", 0.7089, 0.7823, 0.6278], ["O", 0.8416, 0.7808, 0.7905], ["Y", 0.7637, 0.5338, 0.5076], ["O", 0.3265, 0.9779, 0.9482], ["O", 0.628, 0.1396, 0.9782], ["Y", 0.9838, 0.421, 0.7803], ["O", 0.9902, 0.9851, 0.5581], ["Y", 0.0758, 0.9254, 0.6147], ["O", 0.6495, 0.2669, 0.8629], ["O", 0.1694, 0.4338, 0.7539], ["O", 0.2515, 0.0364, 0.7624], ["O", 0.6452, 0.0037, 0.8868], ["O", 0.9918, 0.2392, 0.5372], ["Y", 0.7083, 0.902, 0.8319], ["O", 0.0732, 0.7891, 0.8833], ["O", 0.8805, 0.7434, 0.7076], ["O", 0.1108, 0.6993, 0.7395], ["O", 0.5476, 0.8867, 0.7905], ["Y", 0.9305, 0.6752, 0.8407], ["O", 0.5781, 0.663, 0.782], ["O", 0.031, 0.2734, 0.8194], ["O", 0.5847, 0.409, 0.8048], ["O", 0.0445, 0.2048, 0.7327], ["O", 0.015, 0.0211, 0.4819], ["Y", 0.2757, 0.6198, 0.7225], ["O", 0.4945, 0.4506, 0.5968], ["O", 0.0571, 0.5076, 0.4802], ["O", 0.7598, 0.1668, 0.5777], ["O", 0.0986, 0.9274, 0.6857], ["Y", 0.5187, 0.7896, 0.6432], ["O", 0.327, 0.5887, 0.8641], ["O", 0.0877, 0.5493, 0.8328], ["O", 0.8905, 0.2702, 0.6542], ["Y", 0.1655, 0.4003, 0.5258], ["O", 0.7702, 0.0842, 0.8207], ["Y", 0.9205, 0.3268, 0.5907], ["Y", 0.4396, 0.7173, 0.834], ["Al", 0.9005, 0.4477, 0.9216], ["O", 0.1823, 0.6265, 0.6614], ["Al", 0.5374, 0.5134, 0.7716], ["O", 0.4395, 0.11, 0.8539], ["O", 0.3952, 0.9398, 0.6497], ["O", 0.5694, 0.4882, 0.4844], ["Y", 0.8502, 0.1139, 0.5208], ["Y", 0.1512, 0.9546, 0.8519], ["O", 0.4631, 0.1802, 0.613], ["Y", 0.4309, 0.4498, 0.9083], ["Y", 0.7524, 0.6101, 0.6045], ["O", 0.7285, 0.7086, 0.4731], ["O", 0.1972, 0.2273, 0.4811], ["O", 0.8951, 0.4968, 0.7217], ["O", 0.5487, 0.757, 0.9531], ["Y", 0.9484, 0.8347, 0.5192], ["O", 0.1211, 0.6445, 0.9788], ["O", 0.4305, 0.7309, 0.4983], ["Y", 0.4124, 0.0245, 0.7949], ["Y", 0.2661, 0.7599, 0.544], ["Y", 0.1387, 0.1102, 0.5367], ["O", 0.5692, 0.7919, 0.8706], ["O", 0.8113, 0.0162, 0.9521], ["Y", 0.2747, 0.9496, 0.7045], ["Al", 0.0061, 0.6156, 0.5775], ["Y", 0.721, 0.4412, 0.8533], ["O", 0.0561, 0.4683, 0.5758], ["O", 0.8975, 0.8567, 0.4469], ["Y", 0.9321, 0.9023, 0.9167], ["O", 0.3401, 0.8826, 0.8462], ["O", 0.8056, 0.2786, 0.7634], ["Y", 0.6114, 0.824, 0.5183], ["Y", 0.9348, 0.1277, 0.7863], ["O", 0.951, 0.2747, 0.9528], ["O", 0.8949, 0.9636, 0.639], ["Y", 0.767, 0.6377, 0.7501], ["O", 0.2079, 0.7956, 0.4805], ["O", 0.8437, 0.5713, 0.8897], ["O", 0.1182, 0.1152, 0.6246], ["O", 0.3021, 0.3496, 0.8749], ["Y", 0.3046, 0.5576, 0.62], ["O", 0.0868, 0.749, 0.5706], ["O", 0.7793, 0.9212, 0.5308], ["O", 0.3195, 0.2595, 0.8009], ["O", 0.8822, 0.008, 0.7279], ["O", 0.8907, 0.6505, 0.5421], ["Y", 0.4691, 0.957, 0.898], ["Y", 0.4741, 0.5571, 0.5417], ["O", 0.8166, 0.8062, 0.8775], ["Y", 0.0063, 0.6152, 0.6866], ["O", 0.5872, 0.5444, 0.8869], ["Y", 0.9998, 0.8547, 0.7487], ["Y", 0.7726, 0.8917, 0.6884], ["O", 0.5298, 0.1221, 0.7521], ["Y", 0.4138, 0.0118, 0.5885], ["O", 0.2785, 0.5487, 0.5465], ["O", 0.3855, 0.5416, 0.7732], ["O", 0.2961, 0.5331, 0.947], ["Y", 0.5192, 0.46, 0.6713], ["Y", 0.6891, 0.6888, 0.9111], ["Y", 0.6406, 0.2214, 0.7974], ["Al", 0.3224, 0.211, 0.8527], ["O", 0.2009, 0.1298, 0.8692], ["O", 0.2461, 0.9524, 0.563], ["O", 0.3698, 0.3769, 0.4552], ["O", 0.7389, 0.2006, 0.4767], ["O", 0.8624, 0.3341, 0.8861], ["O", 0.6436, 0.6438, 0.5473], ["Y", 0.7773, 0.3556, 0.7007], ["O", 0.6086, 0.2776, 0.6719], ["Y", 0.2268, 0.2353, 0.7441]]}, "structure_after_r2scan": {"lattice_angstrom": [[11.361, 0.0, 0.0], [0.0, 11.361, 0.0], [0.0, 0.0, 32.655]], "sites_fractional": [["Ge", 0.9782, 0.9784, 0.4325], ["Ge", 0.2515, 0.2672, 0.4369], ["Ge", 0.9746, 0.4789, 0.4349], ["Ge", 0.3296, 0.7799, 0.4525], ["Ge", 0.4589, 0.958, 0.4366], ["Ge", 0.7614, 0.2732, 0.4327], ["Ge", 0.4771, 0.4661, 0.4375], ["Ge", 0.7621, 0.7645, 0.4277], ["Ge", 0.118, 0.373, 0.3908], ["Ge", 0.3689, 0.1205, 0.3964], ["Ge", 0.1266, 0.8712, 0.3926], ["Ge", 0.3713, 0.6274, 0.3964], ["Ge", 0.617, 0.3706, 0.389], ["Ge", 0.8741, 0.1287, 0.3899], ["Ge", 0.6164, 0.8796, 0.3902], ["Ge", 0.8756, 0.6214, 0.3894], ["Ge", 0.0004, 0.248, 0.3467], ["Ge", 0.2485, 0.9996, 0.3493], ["Ge", 0.0028, 0.7485, 0.3484], ["Ge", 0.2476, 0.5027, 0.3501], ["Ge", 0.4929, 0.2416, 0.3489], ["Ge", 0.7469, 0.0017, 0.3481], ["Ge", 0.4975, 0.7448, 0.3487], ["Ge", 0.7458, 0.4986, 0.3477], ["Ge", 0.125, 0.125, 0.3044], ["Ge", 0.375, 0.375, 0.3044], ["Ge", 0.125, 0.625, 0.3044], ["Ge", 0.375, 0.875, 0.3044], ["Ge", 0.625, 0.125, 0.3044], ["Ge", 0.875, 0.375, 0.3044], ["Ge", 0.625, 0.625, 0.3044], ["Ge", 0.875, 0.875, 0.3044], ["Ge", 0.0, 0.0, 0.2609], ["Ge", 0.25, 0.25, 0.2609], ["Ge", 0.0, 0.5, 0.2609], ["Ge", 0.25, 0.75, 0.2609], ["Ge", 0.5, 0.0, 0.2609], ["Ge", 0.75, 0.25, 0.2609], ["Ge", 0.5, 0.5, 0.2609], ["Ge", 0.75, 0.75, 0.2609], ["Ge", 0.125, 0.375, 0.2174], ["Ge", 0.375, 0.125, 0.2174], ["Ge", 0.125, 0.875, 0.2174], ["Ge", 0.375, 0.625, 0.2174], ["Ge", 0.625, 0.375, 0.2174], ["Ge", 0.875, 0.125, 0.2174], ["Ge", 0.625, 0.875, 0.2174], ["Ge", 0.875, 0.625, 0.2174], ["Ge", 0.0, 0.25, 0.174], ["Ge", 0.25, 0.0, 0.174], ["Ge", 0.0, 0.75, 0.174], ["Ge", 0.25, 0.5, 0.174], ["Ge", 0.5, 0.25, 0.174], ["Ge", 0.75, 0.0, 0.174], ["Ge", 0.5, 0.75, 0.174], ["Ge", 0.75, 0.5, 0.174], ["Ge", 0.125, 0.125, 0.1305], ["Ge", 0.375, 0.375, 0.1305], ["Ge", 0.125, 0.625, 0.1305], ["Ge", 0.375, 0.875, 0.1305], ["Ge", 0.625, 0.125, 0.1305], ["Ge", 0.875, 0.375, 0.1305], ["Ge", 0.625, 0.625, 0.1305], ["Ge", 0.875, 0.875, 0.1305], ["Ge", 0.0014, 0.9985, 0.0861], ["Ge", 0.2492, 0.2536, 0.0851], ["Ge", 0.0032, 0.4934, 0.0873], ["Ge", 0.2528, 0.7522, 0.0861], ["Ge", 0.4992, 0.9997, 0.0857], ["Ge", 0.7513, 0.2518, 0.0874], ["Ge", 0.494, 0.4997, 0.0876], ["Ge", 0.7504, 0.7573, 0.0883], ["Ge", 0.1251, 0.3765, 0.0384], ["Ge", 0.3772, 0.1291, 0.0425], ["Ge", 0.1346, 0.8808, 0.0419], ["Ge", 0.3778, 0.6277, 0.0419], ["Ge", 0.625, 0.3789, 0.0461], ["Ge", 0.8755, 0.1263, 0.044], ["Ge", 0.6293, 0.8789, 0.0416], ["Ge", 0.8751, 0.6233, 0.0499], ["Ge", 0.0212, 0.2191, 0.9971], ["Ge", 0.249, 0.0184, 0.9944], ["Ge", 0.0076, 0.7369, 0.0077], ["Ge", 0.2236, 0.5384, 0.9958], ["Ge", 0.5125, 0.2499, 0.0004], ["Ge", 0.7248, 0.0385, 0.9977], ["Ge", 0.5549, 0.7033, 0.0052], ["Ge", 0.722, 0.5356, 0.0079], ["Y", 0.7324, 0.1399, 0.8904], ["O", 0.5854, 0.7811, 0.7079], ["O", 0.4537, 0.3252, 0.96], ["O", 0.5866, 0.4887, 0.7275], ["Y", 0.7037, 0.9774, 0.5987], ["Y", 0.5982, 0.3051, 0.6044], ["O", 0.6054, 0.0024, 0.6559], ["O", 0.2917, 0.403, 0.6595], ["Y", 0.4767, 0.1176, 0.6832], ["O", 0.9149, 0.795, 0.9718], ["Y", 0.9451, 0.1119, 0.6778], ["O", 0.3711, 0.71, 0.5873], ["Y", 0.0215, 0.2444, 0.8851], ["O", 0.3425, 0.8, 0.7399], ["O", 0.901, 0.6219, 0.6246], ["O", 0.9414, 0.0581, 0.8842], ["O", 0.393, 0.6305, 0.6696], ["O", 0.0217, 0.4571, 0.9148], ["O", 0.8376, 0.4048, 0.4519], ["O", 0.5282, 0.9097, 0.5752], ["Y", 0.2442, 0.2407, 0.6297], ["Y", 0.2273, 0.448, 0.815], ["Al", 0.4955, 0.784, 0.7499], ["Y", 0.1299, 0.6018, 0.8979], ["O", 0.6655, 0.4698, 0.6458], ["O", 0.7412, 0.4238, 0.5649], ["O", 0.1301, 0.1141, 0.9812], ["O", 0.5105, 0.9761, 0.4857], ["O", 0.2091, 0.2564, 0.5641], ["O", 0.2743, 0.1439, 0.6885], ["O", 0.7798, 0.4812, 0.9628], ["O", 0.9877, 0.9636, 0.8005], ["O", 0.8042, 0.5296, 0.8035], ["O", 0.6739, 0.7817, 0.6268], ["O", 0.8078, 0.7758, 0.7911], ["Y", 0.7369, 0.5317, 0.5089], ["O", 0.3188, 0.9709, 0.9508], ["O", 0.6171, 0.1445, 0.9819], ["Y", 0.9546, 0.4187, 0.7788], ["O", 0.9584, 0.985, 0.5572], ["Y", 0.0401, 0.9257, 0.6142], ["O", 0.6105, 0.2599, 0.8641], ["O", 0.1387, 0.4337, 0.7531], ["O", 0.2054, 0.0326, 0.7601], ["O", 0.6106, 0.9941, 0.8879], ["O", 0.9618, 0.2397, 0.537], ["Y", 0.6749, 0.8949, 0.8307], ["O", 0.0387, 0.7808, 0.8812], ["O", 0.8439, 0.7416, 0.7082], ["O", 0.0766, 0.7016, 0.7393], ["O", 0.5182, 0.8854, 0.7895], ["Y", 0.897, 0.6689, 0.8405], ["O", 0.5466, 0.6613, 0.7818], ["O", 0.9869, 0.2696, 0.8187], ["O", 0.5429, 0.4027, 0.8051], ["O", 0.9996, 0.2135, 0.7316], ["O", 0.9915, 0.0253, 0.4827], ["Y", 0.2394, 0.6189, 0.7229], ["O", 0.4647, 0.4517, 0.5968], ["O", 0.0385, 0.5116, 0.4808], ["O", 0.7276, 0.1676, 0.5769], ["O", 0.0613, 0.9273, 0.6839], ["Y", 0.4843, 0.7889, 0.6424], ["O", 0.2972, 0.5802, 0.8637], ["O", 0.0572, 0.5435, 0.8326], ["O", 0.8464, 0.2669, 0.6533], ["Y", 0.1342, 0.3992, 0.5274], ["O", 0.7289, 0.0797, 0.8212], ["Y", 0.8896, 0.3234, 0.5913], ["Y", 0.395, 0.7124, 0.8302], ["Al", 0.8692, 0.4486, 0.9194], ["O", 0.1468, 0.6243, 0.662], ["Al", 0.5028, 0.5117, 0.7722], ["O", 0.4108, 0.1051, 0.8472], ["O", 0.3611, 0.9389, 0.6491], ["O", 0.5477, 0.4894, 0.4843], ["Y", 0.8209, 0.1127, 0.5215], ["Y", 0.1064, 0.9526, 0.849], ["O", 0.4281, 0.1799, 0.613], ["Y", 0.4041, 0.4352, 0.9071], ["Y", 0.7199, 0.6079, 0.6051], ["O", 0.7109, 0.7103, 0.4743], ["O", 0.1761, 0.2314, 0.4811], ["O", 0.8608, 0.4932, 0.7217], ["O", 0.5315, 0.7447, 0.9553], ["Y", 0.9147, 0.8322, 0.5201], ["O", 0.1116, 0.6437, 0.9811], ["O", 0.4064, 0.7287, 0.4977], ["Y", 0.3693, 0.0075, 0.7912], ["Y", 0.2354, 0.7594, 0.5414], ["Y", 0.1088, 0.1099, 0.537], ["O", 0.5249, 0.7851, 0.8686], ["O", 0.7865, 0.0164, 0.9506], ["Y", 0.2369, 0.9466, 0.7027], ["Al", 0.9755, 0.6156, 0.5782], ["Y", 0.6898, 0.4296, 0.8513], ["O", 0.0252, 0.4681, 0.5777], ["O", 0.8806, 0.8572, 0.4473], ["Y", 0.9006, 0.8935, 0.916], ["O", 0.2984, 0.8783, 0.8432], ["O", 0.7528, 0.2711, 0.7638], ["Y", 0.5843, 0.8205, 0.5196], ["Y", 0.8868, 0.1286, 0.7835], ["O", 0.9542, 0.259, 0.953], ["O", 0.8598, 0.9627, 0.6378], ["Y", 0.7339, 0.6332, 0.7506], ["O", 0.1901, 0.7999, 0.4745], ["O", 0.805, 0.5638, 0.8883], ["O", 0.0787, 0.1178, 0.623], ["O", 0.2726, 0.3387, 0.874], ["Y", 0.269, 0.5599, 0.6198], ["O", 0.0577, 0.7476, 0.5695], ["O", 0.7489, 0.9213, 0.531], ["O", 0.2805, 0.2582, 0.7987], ["O", 0.8453, 0.0074, 0.7262], ["O", 0.8616, 0.6488, 0.5423], ["Y", 0.4322, 0.9534, 0.8937], ["Y", 0.4434, 0.5554, 0.542], ["O", 0.7809, 0.7987, 0.8776], ["Y", 0.9707, 0.6149, 0.6867], ["O", 0.5569, 0.5291, 0.8859], ["Y", 0.9628, 0.8559, 0.7478], ["Y", 0.7367, 0.8882, 0.6868], ["O", 0.482, 0.1154, 0.7503], ["Y", 0.381, 0.0116, 0.5879], ["O", 0.247, 0.5492, 0.5457], ["O", 0.3519, 0.5477, 0.7749], ["O", 0.2738, 0.5247, 0.9461], ["Y", 0.4839, 0.4616, 0.6711], ["Y", 0.6459, 0.6822, 0.9067], ["Y", 0.5884, 0.2115, 0.7985], ["Al", 0.2905, 0.2037, 0.8492], ["O", 0.1716, 0.122, 0.8669], ["O", 0.2151, 0.9513, 0.5614], ["O", 0.3557, 0.3774, 0.4539], ["O", 0.7158, 0.2001, 0.4753], ["O", 0.8282, 0.324, 0.8896], ["O", 0.6143, 0.6409, 0.5474], ["Y", 0.7377, 0.353, 0.7019], ["O", 0.5692, 0.2785, 0.6722], ["Y", 0.1862, 0.2292, 0.7429]]}, "definitions": "The barrier for holes is the channel's valence edge less the insulator's, and that for electrons is the insulator's conduction edge less the channel's. By our own rule, the glass's valence edge passes over one filled level for every 20 anions, which in oxides usually puts it 0.2 to 0.7 eV under the highest, and with nitrogen can put it further. Its conduction edge passes over up to as many empty levels that are spread over fewer than ten atoms.", "run_times": ["r²SCAN and HSE06 on the channel's crystal in our DFT code (8 atoms): 44 s on 16 vCPUs (Intel Xeon).", "melt, quench and vibrations of the glass with PET-MAD, 6 runs (100 atoms): 1,407 to 1,757 s each on 4 vCPUs (AMD EPYC).", "r²SCAN relaxation of the glass in our DFT code, 6 runs (100 atoms): 154 to 314 s each on 16 vCPUs (AMD EPYC).", "levels of the glass in our DFT code, once with HSE06 and twice with dielectric-dependent PBE0, 6 runs (100 atoms): 286 to 358 s each on 16 vCPUs (AMD EPYC, Intel Xeon).", "melt and quench of the insulator on the channel with PET-MAD, 10 runs (229 atoms): 893 to 1,689 s each on 16 vCPUs (AMD EPYC).", "r²SCAN relaxation of the stack in our DFT code, 10 runs (229 atoms): 256 to 777 s each on 16 vCPUs (AMD EPYC, Intel Xeon)."]}